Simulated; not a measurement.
{"formula": "Ac2UO6", "space_group": "Immm", "property": "refractive index and optical absorption", "method": {"name": "r²SCAN by independent particles, moved to HSE06's gap, without excitons, local fields, phonons or spin–orbit coupling", "program": "dft", "known_error": "In our tests on 54 crystals with direct gaps over 1.2 eV, it missed the refractive index measured below the gap by 3% on average, while Abbe numbers were about a quarter too high, and absorption near the edge was often only half the measured."}, "notes": ["The onsets share the error of HSE06's gap. In our three tests on gaps that end in an empty f level, HSE06 without spin–orbit coupling lay 0 to 1.1 eV above the measured optical gap.", "Coordinates of k are in the reciprocal axes of the conventional cell.", "The remaining notes are on the crystal's structure and ground state.", "Where empty 5f levels set the gap, that in r²SCAN can be far narrower than a hybrid functional's, and we haven't tested it against measurement.", "With spin–orbit coupling a gap in r²SCAN is usually too narrow, so it needn't be nearer the real one than the gap without."], "caution": "Some of these results are doubtful; see the notes after them.", "structure": {"cell": {"a": 4.047, "b": 5.732, "c": 11.775}, "sites": [["Ac", "4i", 0, 0, 0.3375], ["U", "2a", 0, 0, 0], ["O", "4h", 0, 0.2849, 0.5], ["O", "8l", 0, 0.2277, 0.1445]], "relaxed_in": "r²SCAN", "starting_structure": "a calculated one from the Alexandria database"}, "values": {"refractive_index_at_long_wavelengths": 2.24, "electronic_permittivity": 5.02, "refractive_index_at_589_nm": 2.34, "refractive_index_at_589_nm_by_polarisation": {"along a": 2.36, "along b": 2.32, "along c": 2.34}, "birefringence_at_long_wavelengths": 0.022, "birefringence_at_589_nm": 0.038, "abbe_number": 15, "onset_of_direct_absorption_at_1_per_μm_eV": 3.42, "onset_above_band_gap_eV": 0.31, "onset_of_direct_absorption_at_10_per_μm_eV": 3.83, "direct_absorption_at_589_nm_per_μm": 0, "efficiency_of_an_ideal_solar_cell_0.5_μm_thick_by_direct_absorption_percent": 1.6}, "ground_state": {"method": "r²SCAN", "program": "dft", "energy_above_hull_meV_per_atom": 0, "magnetic_order": "none"}, "notes_on_the_results": {"notes": ["Every transition is moved up by 1.22 eV, which makes the least direct gap 3.19 eV, as in HSE06. The band gap in HSE06 is 3.11 eV, and without phonons nothing is absorbed between the two.", "The transition across r²SCAN's least direct gap, at a point near k = (0.45, 0.51, 0), is forbidden or nearly so: its Kane energy 2|p|²/m is under 0.01 eV. No transition at that point up to 3.0 eV higher has a mean Kane energy of 1 eV.", "Some polarisation reaches 1 per μm at 3.38 eV, and at 3.68 eV all of them do, a spread of 0.29 eV. By axis, it is first reached at 3.38 eV along a, 3.68 eV along b and 3.60 eV along c.", "Up to 10 eV, the mean ε₂, smoothed by 0.1 eV, has peaks of 7.1 at 4.1 eV, 3.0 at 6.8 eV and 3.4 at 8.4 eV.", "Sunlight (AM1.5G) offers 1.3 mA/cm² above the band gap of 3.11 eV, of which a film 500 nm thick on a mirror, with no reflection at its front, absorbs 0.6 by direct transitions. With only the radiative loss of a perfect absorber with that gap, a film's efficiency would be 1.6%.", "With an empty 5f shell, the real absorption can begin far under HSE06's gap. UO₃'s begins about 1 eV under it (Wei et al., Chem. Sci. 16, 6744, 2025), and uranyl salts absorb from 2.5 eV (Skrodzki et al., Sci. Rep. 8, 11629, 2018), though our HSE06 gives UO₂F₂ a gap of 5.0 eV. If p, d or f levels of uranium form a band edge, spin–orbit coupling mixes them, which can brighten a weak or forbidden transition, though not one that parity forbids, and can shrink the spread between polarisations. r²SCAN misplaces the f levels of uranium, so the transitions from or to them are unreliable.", "Spin–orbit coupling, which is left out, narrows the least direct gap by 0.19 eV, and may move the onsets by as much."]}, "run_times": {"this_property": ["HSE06 single point with band energies (9 atoms, 72 k-points, bands at 5 k-points): 2.9 min on 16 vCPUs (AMD EPYC).", "r²SCAN single point with independent-particle optics, 2 runs (9 atoms, 128 k-points): 14 s (1 k-point for the optics, 50 empty bands) and 1.9 min (66 empty bands, k·p interpolation between the k-points) on 4 vCPUs (AMD EPYC).", "Together these used 54 vCPU-minutes."]}}